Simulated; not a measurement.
{"formula": "Ti2GeC", "space_group": "R-3m", "property": "Bader charges", "method": {"name": "r²SCAN, with Bader's analysis of the density", "program": "our DFT code", "known_error": "In our tests on over 100 crystals, our DFT code's and VASP's mean charges of an element differed by 0.01 e in the median, and by about 0.3 e at most, in perchlorates, where our DFT code's match a calculation with all the electrons."}, "notes": ["A Bader charge is not an oxidation state: in a salt it's usually smaller, and in an alloy it also counts how the atoms share the space.", "Our own script averages the atoms' charges, and gives any maximum of the density on a bond between two like atoms of a non-metal or metalloid to those atoms.", "Electrons between the atoms, as in an electride, count as an atom's unless the density has a maximum there."], "caution": "The crystal's structure or ground state is in some doubt; see the notes after the results.", "values": {"mean_charges_e": {"Ti": 1.54, "Ge": -1.03, "C": -2.05}, "mean_basin_volumes_Å3": {"Ti": 9.3, "Ge": 21.9, "C": 13.1}}, "structure": {"cell": {"a": 3.092, "c": 19.466}, "sites": [["Ti", "6c", 0, 0, 0.2255], ["Ge", "3a", 0, 0, 0], ["C", "3b", 0, 0, 0.5]], "relaxed_in": "r²SCAN", "starting_structure": "a calculated one from the Alexandria database"}, "ground_state": {"method": "r²SCAN", "program": "our DFT code", "energy_above_hull_meV_per_atom": 74, "magnetic_order": "none"}, "notes_on_the_results": {"notes": ["The remaining notes are on the crystal's structure and ground state.", "The crystal lies 74 meV per atom above another structure of this formula, one from the Materials Project in space group P6_3/mmc."]}, "run_times": {"this_property": ["Our DFT code, r²SCAN single point with Bader charges (4 atoms, 4,624 k-points): 28 s on 4 vCPUs (Intel Xeon)."]}}